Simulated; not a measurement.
{"formula": "NbCoSb", "space_group": "F-43m", "property": "magnetic ordering temperature, exchange couplings and magnons", "method": {"name": "r²SCAN linear response, with a classical Monte Carlo", "program": "The DFT code and UppASD 6.0.2"}, "notes": ["The spins are turned slightly, with all the electrons free to relax, and the energy is mapped on E = −Σ J e·e over pairs of unit vectors, so a positive J favours parallel spins.", "The Curie–Weiss temperature is much rougher than an ordering temperature, and can have the wrong sign where couplings compete.", "A coupling's neighbours are the number of such pairs that an atom of its first site has, on average.", "The values leave out spin–orbit coupling.", "The remaining notes are on the crystal's structure and ground state.", "r²SCAN puts the magnetic metals Cr, Fe and Co too low in energy beside many of their compounds, so one that has been made can seem unstable, most of all where that element is among its competing phases.", "r²SCAN can give a metal moments that are too large, or that the real one lacks, and can choose the wrong order."], "caution": "Some of these results are doubtful; see the notes after them.", "structure": {"cell": {"a": 5.947}, "sites": [["Nb", "4a", 0, 0, 0], ["Co", "4c", 0.25, 0.25, 0.25], ["Sb", "4b", 0.5, 0.5, 0.5]], "relaxed_in": "r²SCAN", "starting_structure": "a calculated one from the Materials Project"}, "values": {"curie_temperature_K": 250, "mean_field_temperature_K": 284, "curie_weiss_temperature_K": 284, "model_keeps_the_order": true, "magnon_bandwidth_meV": 195, "spin_wave_stiffness_meV_Å2": 728, "exchange_stiffness_pJ_per_m": 5.5, "mean_spins_with_what_they_induce_μB": {"Co": 0.99}, "chief_couplings": [{"pair": "Co–Co", "distance_Å": 4.21, "neighbours": 12, "J_meV": 3.93}, {"pair": "Co–Co", "distance_Å": 5.95, "neighbours": 6, "J_meV": 3.02}, {"pair": "Co–Co", "distance_Å": 7.28, "neighbours": 24, "J_meV": 0.32}, {"pair": "Co–Co", "distance_Å": 8.41, "neighbours": 12, "J_meV": -0.29}]}, "ground_state": {"method": "r²SCAN", "program": "dft", "energy_above_hull_meV_per_atom": 159, "magnetic_order": "ferromagnetic"}, "notes_on_the_results": {"notes": ["In this calculation it is a metal. The moment on Nb (0.33 μB) counts as induced, and not as a spin. Induced moments are by Hirshfeld's partitioning.", "All of one atom's couplings add up to: Co +73.4 meV. The model fades them out between 12 and 24 Å, and each sum is of the faded ones, though the chief couplings are given whole.", "In the model this order is stable against every small turn, so no spiral, canting or other order lies lower.", "Moments this small change their size as they turn, which the model leaves out, so the temperatures may be wrong by a factor of two or more.", "The magnons are from linear spin-wave theory without anisotropy. The higher magnons would be broadened by the electrons' spin flips. The model holds these small moments at a fixed size, so its magnons may be far off.", "The response is on a k-mesh of 1,728 points, with a smearing of 0.1 eV.", "A metal's distant couplings converge slowly. In our test on 142 metals of up to 16 atoms, by the force theorem, a k-mesh 1.5 times as fine, with the couplings faded out by 36 Å, changed the mean-field temperature by a median 1%. It changed those stiffnesses and magnon speeds that we would give as values by a median 3%, and one in ten by over 14%, and it reversed the order's stability against small turns in 9 of the metals."]}, "run_times": {"this_property": ["r²SCAN single point (3 atoms, 7×7×7 k-mesh, spin-polarised, light settings): 7 s on 4 vCPUs (AMD EPYC).", "r²SCAN single point with exchange couplings (3 atoms, 12×12×12 k-mesh, spin-polarised): 7.3 min on 4 vCPUs (Intel Xeon).", "UppASD, classical Heisenberg Monte Carlo temperature scan with the model's ground state and spin waves (1 spin and 530 couplings per cell, supercells of some thousands of spins): 6.5 min on 2 vCPUs (AMD EPYC).", "Together these used 42 vCPU-minutes."]}}